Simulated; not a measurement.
{"formula": "BaPd4In6", "space_group": "I-42m", "property": "electric field gradients and quadrupole couplings", "method": {"name": "r²SCAN", "program": "our DFT code", "known_error": "In our tests on 74 crystals, 83 quadrupole couplings of various elements lay typically 10% from the measured ones, and within 25% four times in five, though small ones can be far off."}, "notes": ["The gradients are for atoms at rest. Vzz is the tensor's principal value of largest size. A coupling is the size of eQVzz/h, for the isotope's tabulated quadrupole moment Q (Stone, IAEA, INDC(NDS)-0833, 2021). A site's number counts its element's sites in the structure's order.", "Spin–orbit coupling is left out, which can move the gradients at and beside In. In our tests it moved some heavy elements' by next to nothing, and Bi's in Bi₂Se₃ by over half.", "The gradient at Pd is what is left of large parts that cancel. In our repeats of gradients over 0.3 × 10²¹ V/m² that passed our other checks, our DFT code's and VASP's sizes differed by over a quarter at 3 of 36 sites of Pd and 12 of 55 of Pt."], "caution": "Some of these results are doubtful; see the notes after them.", "structure": {"cell": {"a": 7.107, "c": 10.021}, "sites": [["Ba", "2a", 0, 0, 0], ["Pd", "8i", 0.1693, 0.1693, 0.4194], ["In", "4c", 0, 0.5, 0], ["In", "8i", 0.1806, 0.1806, 0.7001]], "relaxed_in": "r²SCAN", "starting_structure": "a calculated one from the Alexandria database"}, "values": {"sites": {"Ba": {"Vzz_1e21_V_per_m2": 8.83, "asymmetry": 0.0, "isotope": "137Ba", "quadrupole_coupling_size_MHz": 50.4, "highest_NQR_line_MHz": 25.2}, "Pd": {"Vzz_1e21_V_per_m2": -4.47, "asymmetry": 0.45, "isotope": "105Pd", "quadrupole_coupling_size_MHz": 71.4, "highest_NQR_line_MHz": 20.7}, "In1": {"Vzz_1e21_V_per_m2": -22.3, "asymmetry": 0.64, "Vzz_axis": "at right angles to c", "isotope": "115In", "quadrupole_coupling_size_MHz": 416, "highest_NQR_line_MHz": 67.0}, "In2": {"Vzz_1e21_V_per_m2": -20.6, "asymmetry": 0.11, "Vzz_axis": "towards a neighbouring Pd", "isotope": "115In", "quadrupole_coupling_size_MHz": 384, "highest_NQR_line_MHz": 63.9}}}, "ground_state": {"method": "r²SCAN", "program": "our DFT code", "energy_above_hull_meV_per_atom": 40, "magnetic_order": "none"}, "notes_on_the_results": {"notes": ["By Löwdin's projections, In1's p orbital along the axis of Vzz holds 0.83 electrons, and the two across it 0.54 each on average; In2's p orbital along the axis of Vzz holds 0.81 electrons, and the two across it 0.56 each on average. These counts move charge from anions to cations, so they compare only between sites with like neighbours, and to about 0.03 electron. In our tests such counts followed large changes of a gradient, but not always those of about 10%.", "At Ba and Pd, a coarser mesh of k-points may change the gradient by up to a quarter, or by 0.04 × 10²¹ V/m² where it is small.", "The remaining notes are on the crystal's structure and ground state.", "Another structure of this formula, one from Alexandria in space group P-6m2, lies 37 meV per atom below the crystal."]}, "run_times": {"this_property": ["Our DFT code, r²SCAN single point with electric field gradients (11 atoms, 9×9×9 k-mesh): 33 s on 16 vCPUs (Intel Xeon).", "Our DFT code, r²SCAN single point with electric field gradients (11 atoms, 7×7×7 k-mesh): 55 s on 4 vCPUs (Intel Xeon).", "Our DFT code, r²SCAN single point (11 atoms, 7×7×7 k-mesh): 65 s on 4 vCPUs (Intel Xeon).", "Together these used 17 vCPU-minutes."]}}